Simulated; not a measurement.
{"formula": "Lu3AlO6", "space_group": "Cmc2_1", "property": "self-trapping of a carrier as a small polaron", "of": {"carrier": "hole"}, "method": {"name": "r²SCAN supercell at one k-point, searched from several distortions in PBEsol, with the carrier's self-interaction avoided by taking its energy from an orbital of the distorted, neutral cell and its forces from a run with a twentieth of it, and corrected for the cell's size", "program": "VASP 6.6.1, with our DFT code for the permittivities, and pydefect 0.10.1 for the correction", "known_error": "In 34 cases in oxides and halides, of which only three were free holes, it agreed with measurement on whether a carrier traps itself."}, "notes": ["The remaining notes are on the crystal's structure and ground state.", "The gap in r²SCAN is typically 20 to 30% too narrow, by our tests."], "values": {"trapping_energy_eV": null}, "structure": {"cell": {"a": 8.642, "b": 10.806, "c": 5.269}, "sites": [["Lu", "4a", 0, 0.1023, 0], ["Lu", "8b", 0.192, 0.3947, 0.0486], ["Al", "4a", 0, 0.3049, 0.5818], ["O", "4a", 0, 0.2852, 0.2499], ["O", "4a", 0, 0.4572, 0.7091], ["O", "8b", 0.1553, 0.2367, 0.7508], ["O", "8b", 0.1609, 0.0178, 0.2749]], "relaxed_in": "r²SCAN", "starting_structure": "a calculated one from the Materials Project"}, "ground_state": {"method": "r²SCAN", "program": "our DFT code", "energy_above_hull_meV_per_atom": 30, "magnetic_order": "none"}, "notes_on_the_results": {"notes": ["The supercell has 80 atoms, and its images lie 10.1 Å apart. In that cell, at one mean-value k-point, away from Γ, VASP relaxed six starting distortions with PBEsol, and then with r²SCAN the two lowest that stayed localised. In r²SCAN, at that k-point, the undistorted cell's highest filled orbital is 67% on O and 33% on Lu, counting only what lies within spheres about the atoms. The hole's level is the energy of the highest filled orbital of the distorted, neutral cell.", "Self-trapping energy: not settled, since r²SCAN puts Lu's 4f levels so high that they make much of the valence-band top, from which the hole's energy is counted.", "In the lowest state whose relaxation finished in r²SCAN, the hole traps itself and gains 0.44 eV over a free one at the valence-band top, and its level lies 1.42 eV above that edge. These numbers, and the structure below, are only for information and may be wrong.", "The carrier is shared by two O, which close from 2.66 to 2.48 Å and hold 40% and 24% of its orbital.", "These energies already include pydefect's correction for the cell's small size, mostly for the ions' polarisation beyond it. It lowers the hole's energy by 0.37 eV and deepens its level by 0.73 eV, but those parts depend on the supercell. The correction uses a high-frequency permittivity of 3.7 to 3.8 by axis, and a static permittivity of 12.8 to 13.6 by axis."]}, "run_times": {"this_property": ["Our DFT code, r²SCAN single point (20 atoms, 48 k-points): 12 s on 4 vCPUs (AMD EPYC).", "Our DFT code, r²SCAN DFPT Γ-point phonons, permittivity and Born charges with their ground state (20 atoms, 48 k-points, further k-points of its own for the field's response): 64 s on 16 vCPUs (AMD EPYC).", "pydefect, finite-size charge corrections, 8 runs: 4 to 7 s each on 4 vCPUs (AMD EPYC), summing to 41 s."]}}